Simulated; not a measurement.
{"series": "Crystals of Ni with 2 ligands bound by 5 C", "what_changes": "the ligands, or the crystal's form", "about": "These values are gathered from the members' own records, and the series may have further members that aren't given here. A pair of members is compared in the methods that have both. The methods disagree on it if two put it in opposite orders, each by more than any stated margin, and it's otherwise too close to tell if one is within that margin. Signs are counted likewise. A percentage is null where the mean size is within the margin. Agreement between methods doesn't show that they're right.", "quantities": [{"quantity": "the static energy of sublimation, in kJ/mol", "methods_and_checks": ["Plane-wave PAW DFT in VASP 6.6.1, at 520 eV, without spin–orbit coupling. rev-vdW-DF2 relaxed the crystal, with its cell and in its starting symmetry unless a mode at Γ proved clearly unstable, and the free molecule. r²SCAN-D4, r²SCAN+rVV10 and, in all but the dearest crystals, PBE0-D4 are single points on those structures. The compound is taken to stay this crystal and to evaporate whole: melting, other crystal forms, the loss of a ligand and decomposition weren't calculated, so a value doesn't show that it can be sublimed. In a check against measurements, rev-vdW-DF2 met our marks for enthalpies and temperatures, but missed our mark for changes between like compounds. They're mostly halides, carbonyls, cyclopentadienyls and β-diketonates, with no amide or alkoxide. Some vibrations, single points and gases' shapes were redone after its first scores. On 69 measured crystals the enthalpy's mean error was 13% in rev-vdW-DF2, 13% in r²SCAN-D4, 19% in r²SCAN+rVV10 and 11% in PBE0-D4, with biases of +8%, +3%, +17% and +3%. Part of that is the measurements', as two of one compound differ by 13% on average, in the 39 that have several. In rev-vdW-DF2 the change between 92 like pairs was off by 14 kJ/mol (81% of its mean size), with the right sign in 40 of the 53 changes of 10 kJ/mol or more. On 29, the kelvins at which a measured pressure is reached were off by 8%, 12%, 8% and 12%, in that order of methods, and the pressures by a mean 1.0, 1.6, 1.0 and 1.7 powers of ten. For the 16 metal-organics, hypothetical packings included, log10 of the calculated pressure over the measured one averaged +1.2, +1.9, +0.1 and +2.4, and 9 M(acac)3's entropies of sublimation were 12 to 20% too high, which r²SCAN+rVV10's high enthalpies offset. Hypothetical packings were off by 24% in 25 enthalpies and 15% in 6 temperatures, in rev-vdW-DF2. The worst temperature, ZrBr4's, was off by -44%."], "members": [{"member": "Ni(C5H5)2 (C5H5 is c1cc[cH-]c1) in P2_1/c, COD 7033933", "note": "Free Ni(C5H5)2 has 1 mode under 15 cm⁻¹ in size. Unless it's only a group's turning, such a mode swings too far in the harmonic model, and each may overstate the pressure two to four times.", "rev-vdW-DF2": 83.8, "r²SCAN-D4": 76.4, "r²SCAN+rVV10": 87.4, "PBE0-D4": 74.9}, {"member": "Ni(C14H23)2 (C14H23 is CC(C)c1cc(C(C)C)c(C(C)C)[cH-]1) in P-1, COD 4064866", "rev-vdW-DF2": 149.2, "r²SCAN-D4": 125.4, "r²SCAN+rVV10": 151.9, "PBE0-D4": 116.4}], "agreement": {"margin": 2.0, "all methods": {"on_each_member's_sign": {"agree": 2, "disagree": 0}, "on_each_pair's_order": {"agree": 1, "disagree": 0}}, "r²SCAN-D4 against rev-vdW-DF2": {"on_each_member's_sign": {"agree": 2, "disagree": 0}, "on_each_pair's_order": {"agree": 1, "disagree": 0}, "mean_difference": -15.6, "mean_absolute_difference_as_percent_of_the_mean_size": 13.4, "mean_absolute_difference_in_changes_between_members_as_percent_of_their_mean_size": 25.1}, "r²SCAN+rVV10 against rev-vdW-DF2": {"on_each_member's_sign": {"agree": 2, "disagree": 0}, "on_each_pair's_order": {"agree": 1, "disagree": 0}, "mean_difference": 3.15, "mean_absolute_difference_as_percent_of_the_mean_size": 2.7, "mean_absolute_difference_in_changes_between_members_as_percent_of_their_mean_size": 1.4}, "PBE0-D4 against rev-vdW-DF2": {"on_each_member's_sign": {"agree": 2, "disagree": 0}, "on_each_pair's_order": {"agree": 1, "disagree": 0}, "mean_difference": -20.8, "mean_absolute_difference_as_percent_of_the_mean_size": 17.9, "mean_absolute_difference_in_changes_between_members_as_percent_of_their_mean_size": 36.5}}}, {"quantity": "the temperature at which the crystal's vapour pressure is 133 Pa, in K", "methods_and_checks": ["Plane-wave PAW DFT in VASP 6.6.1, at 520 eV, without spin–orbit coupling. rev-vdW-DF2 relaxed the crystal, with its cell and in its starting symmetry unless a mode at Γ proved clearly unstable, and the free molecule. r²SCAN-D4, r²SCAN+rVV10 and, in all but the dearest crystals, PBE0-D4 are single points on those structures. The compound is taken to stay this crystal and to evaporate whole: melting, other crystal forms, the loss of a ligand and decomposition weren't calculated, so a value doesn't show that it can be sublimed. Every method shares rev-vdW-DF2's harmonic vibrations. The crystal has no thermal expansion or disorder, which overstates the entropy of sublimation and the pressure. The gas is ideal, with one conformer and any mirror image. Above its melting point the real pressure is the liquid's, which is lower. In a check against measurements, rev-vdW-DF2 met our marks for enthalpies and temperatures, but missed our mark for changes between like compounds. They're mostly halides, carbonyls, cyclopentadienyls and β-diketonates, with no amide or alkoxide. Some vibrations, single points and gases' shapes were redone after its first scores. On 69 measured crystals the enthalpy's mean error was 13% in rev-vdW-DF2, 13% in r²SCAN-D4, 19% in r²SCAN+rVV10 and 11% in PBE0-D4, with biases of +8%, +3%, +17% and +3%. Part of that is the measurements', as two of one compound differ by 13% on average, in the 39 that have several. In rev-vdW-DF2 the change between 92 like pairs was off by 14 kJ/mol (81% of its mean size), with the right sign in 40 of the 53 changes of 10 kJ/mol or more. On 29, the kelvins at which a measured pressure is reached were off by 8%, 12%, 8% and 12%, in that order of methods, and the pressures by a mean 1.0, 1.6, 1.0 and 1.7 powers of ten. For the 16 metal-organics, hypothetical packings included, log10 of the calculated pressure over the measured one averaged +1.2, +1.9, +0.1 and +2.4, and 9 M(acac)3's entropies of sublimation were 12 to 20% too high, which r²SCAN+rVV10's high enthalpies offset. Hypothetical packings were off by 24% in 25 enthalpies and 15% in 6 temperatures, in rev-vdW-DF2. The worst temperature, ZrBr4's, was off by -44%."], "members": [{"member": "Ni(C5H5)2 (C5H5 is c1cc[cH-]c1) in P2_1/c, COD 7033933", "note": "Free Ni(C5H5)2 has 1 mode under 15 cm⁻¹ in size. Unless it's only a group's turning, such a mode swings too far in the harmonic model, and each may overstate the pressure two to four times.", "rev-vdW-DF2": 330.0, "r²SCAN-D4": 299.0, "r²SCAN+rVV10": 346.0, "PBE0-D4": 293.0}, {"member": "Ni(C14H23)2 (C14H23 is CC(C)c1cc(C(C)C)c(C(C)C)[cH-]1) in P-1, COD 4064866", "rev-vdW-DF2": 489.0, "r²SCAN-D4": 409.0, "r²SCAN+rVV10": 498.0, "PBE0-D4": 378.0}], "agreement": {"margin": 5.0, "all methods": {"on_each_member's_sign": {"agree": 2, "disagree": 0}, "on_each_pair's_order": {"agree": 1, "disagree": 0}}, "r²SCAN-D4 against rev-vdW-DF2": {"on_each_member's_sign": {"agree": 2, "disagree": 0}, "on_each_pair's_order": {"agree": 1, "disagree": 0}, "mean_difference": -55.5, "mean_absolute_difference_as_percent_of_the_mean_size": 13.6, "mean_absolute_difference_in_changes_between_members_as_percent_of_their_mean_size": 30.8}, "r²SCAN+rVV10 against rev-vdW-DF2": {"on_each_member's_sign": {"agree": 2, "disagree": 0}, "on_each_pair's_order": {"agree": 1, "disagree": 0}, "mean_difference": 12.5, "mean_absolute_difference_as_percent_of_the_mean_size": 3.1, "mean_absolute_difference_in_changes_between_members_as_percent_of_their_mean_size": 4.4}, "PBE0-D4 against rev-vdW-DF2": {"on_each_member's_sign": {"agree": 2, "disagree": 0}, "on_each_pair's_order": {"agree": 1, "disagree": 0}, "mean_difference": -74.0, "mean_absolute_difference_as_percent_of_the_mean_size": 18.1, "mean_absolute_difference_in_changes_between_members_as_percent_of_their_mean_size": 46.5}}}]}